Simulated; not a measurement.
{"formula": "MgPdPt2O6", "space_group": "Cmmm", "property": "doping limits", "method": {"name": "r²SCAN supercells of the charged native defects, at one k-point, corrected for their size, and set against HSE06's band edges", "program": "VASP 6.6.1, with our DFT code for the band edges and the permittivity, and pydefect 0.10.1 for the correction", "known_error": "Where two crystals' limits differed by 0.75 eV or more, the one with the lower value had reached the higher measured carrier density in 26 of 26 p-type pairs, mostly against three oxides, and 36 of 47 n-type ones, and in wide gaps the limits can be too hopeful by 0.7 eV or more."}, "notes": ["The limits are from vacancies of Mg, Pd, Pt and O; interstitial Mg, Pd, Pt and O; the antisites O on Mg, O on Pd, O on Pt, Mg on O, Pd on O, Pt on O, Pt on Mg, Pt on Pd, Mg on Pt and Pd on Pt. Net charges are in brackets, with any spin. With its electrons paired, each is taken at its usual charges, or, if it has none, at growing charges of both signs, up to one that is too great for it, and beyond 4 only as far as its ions' full charges lead. Unpaired electrons are tried where one of those states has a level for them. A listed state needn't be the defect's stable one anywhere in the gap, and at a high charge may include carriers that the host traps beside it. The supercell has 80 atoms, and its images lie 9.5 Å apart. There, at one mean-value k-point, away from Γ, VASP relaxed 138 defect structures with PBEsol, and then, with r²SCAN, each defect's best at each charge that it held. A relaxation stops, often at its first step in the second functional, once it is predicted to gain under 4 meV more in the first or 8 meV in the second, and that gain is counted. One that runs out of steps may have up to 50 meV left. The size correction (after Kumagai and Oba) uses a static permittivity of 11.5 to 13.6 by axis.", "A limit is the Fermi level at which the first of these native defects costs nothing, and says nothing of whether a dopant dissolves or is shallow."], "caution": "The crystal's structure or ground state is in some doubt; see the notes after the results.", "structure": {"cell": {"a": 7.079, "b": 9.92, "c": 3.17}, "sites": [["Mg", "2a", 0, 0, 0], ["Pd", "2b", 0.5, 0, 0], ["Pt", "4f", 0.25, 0.25, 0.5], ["O", "4j", 0, 0.1482, 0.5], ["O", "8p", 0.2125, 0.3723, 0]], "relaxed_in": "r²SCAN", "starting_structure": "a calculated one from the Open Quantum Materials Database"}, "values": {"host_band_gap_eV": 2.17, "p_type_limit_above_valence_band_eV": -0.3, "n_type_limit_below_conduction_band_eV": 0.68, "growth_for_these_limits": "the one that needs the least gas", "are_only_lower_bounds": true}, "ground_state": {"method": "r²SCAN", "program": "our DFT code", "energy_above_hull_meV_per_atom": 0, "magnetic_order": "none"}, "notes_on_the_results": {"notes": ["Aligned by the mean electrostatic potential, HSE06's valence-band top lies 0.78 eV below r²SCAN's, and its conduction-band bottom 0.45 eV above r²SCAN's, whose gap is 0.94 eV with the supercell's settings. These values leave out spin–orbit coupling, which hardly changes the ground state's gap. The chemical potentials are bounded by the crystal's competing phases, calculated in our DFT code with r²SCAN at 0 K, and by O₂ at 1000 K and 1 bar, with free energies from CODATA and the NIST-JANAF tables. Any lower form of its own formula is ignored.", "p-type limit: −0.30 eV, counted from the valence-band top into the gap, and so inside the band. Only with the Fermi level there would Pt on Mg (2+) cost nothing. By HSE06's edges that is too near the edge to tell whether p-type doping is hindered. This is with chemical potentials, counted from the elements at 0 K, of −4.88 eV for Mg, −0.09 eV for Pd, −0.01 eV for Pt and −1.08 eV for O, in equilibrium with solid PdO from the Materials Project, solid PdPt₃ from Alexandria and solid Mg₆PtO₈ from our own calculations. By these energies the crystal can't form from O₂ at 1000 K and 1 bar (−1.10 eV for O), so the growth that needs the least of that gas is taken, whether or not it is the best. For p-type doping it is usually the worst. The limit depends on how stable solid PdPt₃ and solid Mg₆PtO₈ really are, for which only a predicted structure was used.", "In that growth, with the Fermi level at the valence-band top, the formation energies, in the order in which the donors would pin it, are 0.60 eV for Pt on Mg (2+), 0.63 eV for Pt on Mg (+, spin 1/2), 2.20 eV for interstitial Mg (2+), 3.82 eV for Pd on O (2+), 4.06 eV for interstitial Pd (2+, spin 1), 4.17 eV for Pt on O (2+), 4.21 eV for Mg on O (2+), 6.48 eV for interstitial Pt (3+, spin 1/2), 5.39 eV for O on Mg (2+), 5.73 eV for interstitial Pt (2+, spin 1), 4.06 eV for interstitial Mg (+, spin 1/2), 4.09 eV for Pd on O (+, spin 1/2), 4.44 eV for interstitial Pd (+, spin 1/2), 4.49 eV for interstitial Pt (+, spin 1/2), 4.54 eV for Pt on O (+, spin 1/2), 4.77 eV for Mg on O (+, spin 1/2) and 5.26 eV for O on Mg (+, spin 3/2). Where a defect costs more at a greater charge, by these energies it never takes that charge with the Fermi level in the gap. Pt on Mg (2+) has 8 O at 2.06 to 2.51 Å, where Mg had 8 O at 2.16 to 2.40 Å.", "n-type limit: 0.68 eV, counted from the conduction-band bottom into the gap. With the Fermi level there, Mg on Pt (2−) costs nothing. This is in the same growth. The limit depends on how stable solid PdPt₃ and solid Mg₆PtO₈ really are, for which only a predicted structure was used.", "In that growth, with the Fermi level at the conduction-band bottom, the formation energies, in the order in which the acceptors would pin it, are −1.36 eV for Mg on Pt (2−), −0.27 eV for Pd on Pt (−, spin 1/2), 0.11 eV for the Pd vacancy (2−), 0.32 eV for the Mg vacancy (2−), 1.53 eV for the Pt vacancy (4−), 1.98 eV for the Pt vacancy (3−, spin 1/2), 4.97 eV for O on Pt (4−), 4.27 eV for O on Pt (3−, spin 1/2), 1.55 eV for the Pd vacancy (−, spin 1/2), 1.64 eV for the Mg vacancy (−, spin 1/2), 3.36 eV for O on Mg (2−), 3.54 eV for interstitial O (2−), 3.67 eV for O on Pd (2−), 4.79 eV for O on Pt (2−), 5.02 eV for Pd on O (2−), 5.49 eV for Pt on O (2−), 6.23 eV for Mg on O (2−), 3.86 eV for interstitial O (−, spin 1/2), 3.93 eV for O on Pd (−, spin 1/2), 4.07 eV for O on Mg (−, spin 1/2), 5.44 eV for Mg on O (−, spin 1/2), 5.44 eV for Pd on O (−, spin 1/2), 5.75 eV for O on Pt (−, spin 1/2) and 5.94 eV for Pt on O (−, spin 1/2). Where a defect costs more at a greater charge, by these energies it never takes that charge with the Fermi level in the gap. Mg on Pt (2−) has 6 O at 2.05 to 2.10 Å, where Pt had 6 O at 2.02 Å.", "The O vacancy (2+), the O vacancy (+), interstitial Pd (3+), interstitial Pt (4+), O on Mg (4+), O on Mg (3+), O on Pd (2+), O on Pd (+), O on Pt (2+), O on Pt (+), Mg on O (4+), Mg on O (3+), Pd on O (4+), Pd on O (3+), Pt on O (4+), Pt on O (3+), Pt on Pd (2+) and Pt on Pd (+) are left out, since each doesn't hold that charge here, and takes electrons from the valence band or from distant atoms. Interstitial O (3−), O on Mg (4−), O on Mg (3−), O on Pd (4−), O on Pd (3−), O on Pt (6−), O on Pt (5−), Mg on O (4−), Mg on O (3−), Pd on O (4−), Pd on O (3−), Pd on Pt (2−), Pt on O (4−) and Pt on O (3−) are left out, since each doesn't hold that charge here, and gives electrons to the conduction band or to distant atoms. Whether a defect holds a charge was tested only in PBEsol or r²SCAN, so a state that is left out might be held with the Fermi level between r²SCAN's band edge and HSE06's. The p-type limit lies beyond r²SCAN's own band edge, so such a state could pin the Fermi level sooner. Pd on Mg wasn't calculated, being neutral at the ions' usual charges. But such an added ion may take another charge, so a limit may be too hopeful. A hole or an electron in a wide orbital that is made of a band's own states is taken to move with that band's edge from r²SCAN to HSE06. The formation energies above include that change, which is 0.45 eV for interstitial Mg (+, spin 1/2), 0.78 eV for interstitial Pt (3+, spin 1/2), 0.45 eV for interstitial Pt (+, spin 1/2) and 0.89 eV for Mg on O (2−).", "The remaining notes are on the crystal's structure and ground state.", "In our tests on compounds of Rh, Ir, Pd, Pt or Au with oxygen or a halogen, so narrow a gap in r²SCAN was typically 45 to 65% narrower than HSE06's, which may itself be too wide."]}, "run_times": {"this_property": ["Our DFT code, r²SCAN single point (10 atoms, 105 k-points): 7 s on 4 vCPUs (AMD EPYC).", "Our DFT code, HSE06 single point with band energies (10 atoms, 150 k-points, bands at 5 k-points): 94 s on 16 vCPUs (AMD EPYC).", "Our DFT code, r²SCAN single point with band energies (10 atoms, 150 k-points, bands at 4 k-points): 8 s on 4 vCPUs (AMD EPYC).", "Our DFT code, r²SCAN DFPT Γ-point phonons, permittivity and Born charges with their ground state (10 atoms, 240 k-points, further k-points of its own for the field's response): 43 s on 16 vCPUs (AMD EPYC).", "pydefect, finite-size charge corrections, 188 runs: 2 to 5 s each on 4 vCPUs, summing to 6.9 min.", "Its runs, timed or not, include those on the perfect crystal, and any on an element, but not those behind its hull of competing phases."]}}